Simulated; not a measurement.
{"formula": "Rb2YTe3O12", "space_group": "R-3m", "property": "plasma frequency and Fermi velocity", "method": {"name": "r²SCAN", "program": "The DFT code and BoltzTraP2 26.3.1", "known_error": "In our tests on 28 metals, its plasma frequencies missed the measured ones by 13% in the median and were mostly too high, most of all in the magnets Fe and FeSn, at 1.7 and 2.6 times the measured."}, "notes": ["BoltzTraP2 interpolated the bands from 198 irreducible k-points. The sums over the Fermi surface are at 300 K, without spin–orbit coupling. The plasma frequency is Drude's, unscreened. All electrons are taken to have one mean free path λ, which isn't calculated. Correlations that make electrons heavier are left out.", "These are the figures of the magnetic order that is given, and can change much with that order.", "The remaining notes are on the crystal's structure and ground state.", "Without a U, r²SCAN can turn an insulating oxide or halide with moments into a metal.", "r²SCAN can give a metal moments that are too large, or that the real one lacks, and can choose the wrong order."], "caution": "The crystal's structure or ground state is in some doubt; see the notes after the results.", "values": {"plasma_frequency_eV": 1.05, "rms_fermi_velocity_1e5_m_per_s": 1.46, "resistivity_times_mean_free_path_1e-16_ohm_m2": 66.2, "lowest_plasma_frequency_eV": 0.79, "highest_plasma_frequency_eV": 1.44, "resistivity_times_mean_free_path_along_best_axis_1e-16_ohm_m2": 36.9, "resistivity_times_mean_free_path_along_worst_axis_1e-16_ohm_m2": 110, "spin_polarisation_of_current_percent": -100}, "structure": {"cell": {"a": 7.32, "c": 18.592}, "sites": [["Rb", "6c", 0, 0, 0.3794], ["Y", "3a", 0, 0, 0], ["Te", "9d", 0.5, 0, 0.5], ["O", "18h", 0.1316, 0.8684, 0.1809], ["O", "18h", 0.1452, 0.8548, 0.9322]], "relaxed_in": "r²SCAN", "starting_structure": "a calculated one from the Alexandria database"}, "ground_state": {"method": "r²SCAN", "program": "dft", "energy_above_hull_meV_per_atom": 47, "magnetic_order": "ferromagnetic", "kind_of_order_is_decided_in_this_method": false}, "notes_on_the_results": {"notes": ["The plasma frequency is 0.79 eV in the ab plane and 1.44 along c, with a root mean square of 1.05.", "The resistivity times λ is 110 × 10⁻¹⁶ Ω m² in the ab plane and 36.9 along c, with a harmonic mean of 66.2.", "The mean plasma frequency is 0.04 eV for the majority spin and 1.05 eV for the minority spin, which add in squares. In these sums the two spins have 0.00 and 0.31 states per eV and atom. With one relaxation time, the current's spin polarisation is 100%, in favour of the minority spin.", "The remaining notes are on the crystal's structure and ground state.", "The magnetic order is undecided, since the lowest states are too close to rank with confidence.", "The ground state's Fermi level lies about 0.2 eV below a gap of about 2.3 eV, with 1 hole between them for every 18 atoms."]}, "run_times": {"this_property": ["r²SCAN single point with band energies, 5 runs (18 atoms, 7×7×7 k-mesh, spin-polarised): from 10 s (bands at 40 k-points) to 1.7 min (bands at 320 k-points) on 16 vCPUs, summing to 4.1 min.", "BoltzTraP2, band interpolation and Boltzmann transport, 3 runs (18 atoms): from 3 s (9 bands, 40 irreducible k-points) to 4 s (9 bands, 198 irreducible k-points) on 4 vCPUs (Intel Xeon), summing to 10 s.", "Together these used 66 vCPU-minutes."]}}